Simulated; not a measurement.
{"formula": "CeZrMoO6", "space_group": "P4_2nm", "property": "magnetocrystalline anisotropy and orbital moments", "method": {"name": "r²SCAN with spin–orbit coupling, in the projected form, by second variation, and then self-consistently, without the spins' canting", "program": "dft", "known_error": "Our tests hardly cover such a crystal, and so don't give its error. r²SCAN has no unique form for spins that can tilt. On 60 random magnets with small cells, in the DFT code but with older PAW data and coarser k-meshes, the spin–orbit part in its multicollinear form, which we trust less, differed from the projected form's by a median of 21%, and had the other sign for 6."}, "notes": ["With 4d and 5d ions we have set three insulators against measurements, whose sizes are uncertain by a factor of two or three. For SrRu₂O₆ and NaOsO₃ r²SCAN gave the measured easy axis, but a smaller size, by up to about five times, or fifteen with canting left out. For (NH₄)₂ReF₆, with rubidium standing in for its ammonium, it gave about twice the size that a powder's susceptibility suggests, and the other sign.", "The anisotropy is for 0 K, and includes the dipolar energy. We haven't tested the orbital moments against measurements.", "An element's sites are numbered as they come in the structure.", "The remaining notes are on the crystal's structure and ground state.", "The gap in r²SCAN+U may be too narrow, but a U on Mo or W can also open a gap in a crystal that is really a metal.", "r²SCAN+U can choose the wrong magnetic order, or give one to a crystal that really has none."], "caution": "Some of these results are doubtful; see the notes after them.", "values": {"anisotropy_constant_MJ_per_m3": 0.45, "anisotropy_energy_meV_per_magnetic_atom": 0.34, "easy_axis": "c", "direction_is_clear_of_the_known_error": null, "spin_magnetisation_T": 0.19, "orbital_moments_μB": {"spins along c": {"Ce": -0.112, "Zr": 0.0, "Mo": -0.085, "O1": -0.003, "O2": -0.002, "O3": 0.0}, "spins along a": {"Ce": -0.106, "Zr": -0.003, "Mo": -0.092, "O1": 0.001, "O2": 0.001, "O3": 0.003}}}, "structure": {"cell": {"a": 4.896, "c": 10.019}, "sites": [["Ce", "2a", 0, 0, 0], ["Zr", "2a", 0, 0, 0.3365], ["Mo", "2a", 0, 0, 0.6705], ["O", "4c", 0.1825, 0.1825, 0.5058], ["O", "4c", 0.1998, 0.1998, 0.8214], ["O", "4c", 0.2089, 0.2089, 0.1805]], "relaxed_in": "r²SCAN+U (U = 1 eV on Ce and 2.7 eV on Mo)", "starting_structure": "a calculated one from the Alexandria database"}, "ground_state": {"method": "r²SCAN+U", "program": "dft", "energy_above_hull_meV_per_atom": 135, "magnetic_order": "ferromagnetic"}, "notes_on_the_results": {"notes": ["These values may be far off, even in sign, since it is an insulator whose Mo has 2 of one spin's d orbitals, and none of the other's, over 80% full.", "Spin–orbit coupling is added to the collinear state by second variation, and then self-consistently. In r²SCAN the spin moments within atomic spheres are Ce 0.26, Mo 0.99 μB. This calculation leaves out the U, so its moments and gap differ from the ground state's. Without spin–orbit coupling, and on a rough k-mesh, the gap is about 0.3 eV. With the coupling, the narrowest in the self-consistent runs is 0.25 eV.", "The easy axis comes out as c. Spins at right angles to it, along a, cost 0.339 meV per magnetic atom more, so K = 0.45 MJ/m³. In our tests on insulators semilocal functionals have missed by as much as this K, so which direction is easiest is in some doubt.", "In meV per magnetic atom, the energy along a less that along c is made of +0.339 from spin–orbit coupling in second variation, −0.001 from making it self-consistent and +0.002 from the dipolar fields between the atoms (without a sample's shape). Half the change in each element's spin–orbit energy is Ce +0.000, Zr −0.030, Mo +0.363, O +0.007. That splits what two elements cause together equally between them, and would add up to the first part if second order were exact.", "Orbital moments are means over a site's atoms, projected on orthogonalised (Löwdin) atomic orbitals, in second variation, and positive where parallel to the atom's spin.", "The anisotropy field 2|K|/M would be 5.9 T and the hardness 3.89, but no field, magnetic hardness or energy product is given as a value where μ₀M is under 0.2 T.", "The dipolar part is summed over the spin density of the run without spin–orbit coupling. It leaves out each atom's field on itself, taking an atom to be all the points that lie nearest to it.", "In its projected form, r²SCAN sees the spin density only along the direction that is being tested, so a tilt of the spins away from that direction has no exchange field. Symmetry lets the spins cant when they lie along some of these directions. The projected form leaves out the energy of that canting, which can exceed the whole anisotropy, and reverse its sign. Second variation in the multicollinear form, which includes canting but can also give an ion a false anisotropy, above all one of spin ½, would make the whole energy along a less that along c +0.212 meV per magnetic atom, in place of +0.339.", "The finest k-mesh has 512 points, with a smearing of 0.05 eV. The directions are compared by their free energies at that smearing. The PAW data and the cutoff, of 594 eV, are the defaults of the DFT code."]}, "run_times": {"this_property": ["r²SCAN single point, 2 runs (18 atoms, spin-polarised): 15 s (64 k-points) and 17 s (75 k-points) on 16 vCPUs (Intel Xeon).", "NumPy and SciPy, dipolar sum over the spin density: 9 s on 16 vCPUs (Intel Xeon).", "r²SCAN single point with force-theorem magnetic anisotropy, continued from the converged state, 2 runs (18 atoms, 64 k-points, spin-polarised): 40 s and 2.0 min (512-point k-mesh for the non-self-consistent bands) on 16 vCPUs (Intel Xeon).", "r²SCAN+SOC single point, 2 runs (18 atoms, 512 k-points, non-collinear): 2.5 to 5.8 min each on 16 vCPUs (Intel Xeon).", "r²SCAN single point with force-theorem magnetic anisotropy (18 atoms, 64 k-points, 512-point k-mesh for the non-self-consistent bands, spin-polarised): 2.6 min on 16 vCPUs (Intel Xeon).", "Together these used 3.8 vCPU-hours."]}}